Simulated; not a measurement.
{"formula": "BaGa2B2O7", "space_group": "Cmcm", "property": "shifts of the vibrations at Γ with pressure", "method": {"name": "harmonic modes at Γ, from force constants by perturbation theory in r²SCAN, in cells with 2% less and more volume, with the shape and atoms relaxed", "program": "The DFT code, with our own scripts for the modes and their slopes", "known_error": "In our tests on 14 insulators without moments, half of 62 measured slopes, all under 10 cm⁻¹ per GPa, were met within 0.4, and nine in ten within 1.1."}, "notes": ["A Grüneisen parameter is −d ln ν/d ln V, and a slope is that times the frequency over the bulk modulus, both at zero pressure and 0 K.", "In our tests, two codes' Grüneisen parameters differed by up to 0.15 for lines above 170 cm⁻¹, and mostly by up to 0.4 for those from 90 to 150, and none under 90 was compared. For a line near 90 cm⁻¹ that pressure softens fast, they were −5.9 and −4.4.", "Polar modes are taken at their transverse frequencies.", "The remaining notes are on the crystal's structure and ground state.", "The gap in r²SCAN is typically 20 to 30% too narrow, by our tests."], "structure": {"cell": {"a": 11.707, "b": 8.73, "c": 5.81}, "sites": [["Ba", "4c", 0, 0.195, 0.25], ["Ga", "8g", 0.2085, 0.9191, 0.25], ["B", "8g", 0.1114, 0.6067, 0.25], ["O", "4c", 0, 0.6662, 0.25], ["O", "8e", 0.1336, 0, 0], ["O", "8g", 0.1336, 0.4531, 0.25], ["O", "8g", 0.1989, 0.7082, 0.25]], "relaxed_in": "r²SCAN", "starting_structure": "a measured one from the Crystallography Open Database"}, "values": {"highest_mode_slope_cm-1_per_GPa": 4.7, "highest_mode_gruneisen_parameter": 0.29, "least_gruneisen_parameter_of_modes_from_50_cm-1": -1.8, "modes": [{"frequency_cm-1": 57, "symmetry": "B2g", "allowed_in": "Raman", "gruneisen_parameter": -1.8, "slope_cm-1_per_GPa": -1.2, "kinetic_energy_and_motion": "Ga 67%, O 33%"}, {"frequency_cm-1": 76, "symmetry": "B1g", "allowed_in": "Raman", "gruneisen_parameter": 1.8, "slope_cm-1_per_GPa": 1.6, "kinetic_energy_and_motion": "Ba 85%"}, {"frequency_cm-1": 85, "symmetry": "B3g", "allowed_in": "Raman", "gruneisen_parameter": 1.9, "slope_cm-1_per_GPa": 1.9, "kinetic_energy_and_motion": "Ba 96%"}, {"frequency_cm-1": 86, "symmetry": "B1u", "allowed_in": "infrared", "gruneisen_parameter": 3.1, "slope_cm-1_per_GPa": 3.1, "kinetic_energy_and_motion": "Ba 60%, O 26%"}, {"frequency_cm-1": 102, "symmetry": "Ag", "allowed_in": "Raman", "gruneisen_parameter": 1.4, "slope_cm-1_per_GPa": 1.6, "kinetic_energy_and_motion": "Ba 71%, Ga 21%"}, {"frequency_cm-1": 107, "symmetry": "B3u", "allowed_in": "infrared", "gruneisen_parameter": 2.0, "slope_cm-1_per_GPa": 2.6, "kinetic_energy_and_motion": "Ba 61%, O 20%"}, {"frequency_cm-1": 120, "symmetry": "B1g", "allowed_in": "Raman", "gruneisen_parameter": 0.6, "slope_cm-1_per_GPa": 0.9, "kinetic_energy_and_motion": "Ga 49%, O 39%"}, {"frequency_cm-1": 124, "symmetry": "B2u", "allowed_in": "infrared", "gruneisen_parameter": 1.8, "slope_cm-1_per_GPa": 2.6, "kinetic_energy_and_motion": "Ba 52%, Ga 30%"}, {"frequency_cm-1": 127, "symmetry": "B3g", "allowed_in": "Raman", "gruneisen_parameter": 3.4, "slope_cm-1_per_GPa": 5.0, "kinetic_energy_and_motion": "O 80%, B 19%"}, {"frequency_cm-1": 129, "symmetry": "Ag", "allowed_in": "Raman", "gruneisen_parameter": 0.9, "slope_cm-1_per_GPa": 1.4, "kinetic_energy_and_motion": "Ga 53%, O 33%"}, {"frequency_cm-1": 130, "symmetry": "B1u", "allowed_in": "infrared", "gruneisen_parameter": 1.6, "slope_cm-1_per_GPa": 2.4, "kinetic_energy_and_motion": "O 59%, Ga 28%"}, {"frequency_cm-1": 141, "symmetry": "B2g", "allowed_in": "Raman", "gruneisen_parameter": 0.7, "slope_cm-1_per_GPa": 1.1, "kinetic_energy_and_motion": "O 87%; turns B₂O₅ groups"}, {"frequency_cm-1": 144, "symmetry": "Au", "allowed_in": "neither Raman nor infrared", "gruneisen_parameter": -1.0, "slope_cm-1_per_GPa": -1.7, "kinetic_energy_and_motion": "O 92%; turns B₂O₅ groups"}, {"frequency_cm-1": 153, "symmetry": "B1g", "allowed_in": "Raman", "gruneisen_parameter": 1.3, "slope_cm-1_per_GPa": 2.3, "kinetic_energy_and_motion": "Ga 57%, O 27%"}, {"frequency_cm-1": 162, "symmetry": "B1u", "allowed_in": "infrared", "gruneisen_parameter": -0.1, "slope_cm-1_per_GPa": -0.1, "kinetic_energy_and_motion": "O 85%"}, {"frequency_cm-1": 173, "symmetry": "B3g", "allowed_in": "Raman", "gruneisen_parameter": 0.66, "slope_cm-1_per_GPa": 1.3, "kinetic_energy_and_motion": "O 67%, Ga 30%"}, {"frequency_cm-1": 174, "symmetry": "B2u", "allowed_in": "infrared", "gruneisen_parameter": 0.56, "slope_cm-1_per_GPa": 1.1, "kinetic_energy_and_motion": "Ga 62%, O 24%"}, {"frequency_cm-1": 194, "symmetry": "B2g", "allowed_in": "Raman", "gruneisen_parameter": 0.03, "slope_cm-1_per_GPa": 0.1, "kinetic_energy_and_motion": "O 87%; bends B₂O₅ groups"}, {"frequency_cm-1": 194, "symmetry": "B3u", "allowed_in": "infrared", "gruneisen_parameter": 0.17, "slope_cm-1_per_GPa": 0.4, "kinetic_energy_and_motion": "Ga 72%, O 23%"}, {"frequency_cm-1": 195, "symmetry": "B1u", "allowed_in": "infrared", "gruneisen_parameter": -0.64, "slope_cm-1_per_GPa": -1.4, "kinetic_energy_and_motion": "O 96%; turns B₂O₅ groups"}, {"frequency_cm-1": 197, "symmetry": "Ag", "allowed_in": "Raman", "gruneisen_parameter": 1.62, "slope_cm-1_per_GPa": 3.7, "kinetic_energy_and_motion": "Ga 50%, O 25%, Ba 24%"}, {"frequency_cm-1": 209, "symmetry": "Au", "allowed_in": "neither Raman nor infrared", "gruneisen_parameter": 0.62, "slope_cm-1_per_GPa": 1.5, "kinetic_energy_and_motion": "O 60%, Ga 37%"}, {"frequency_cm-1": 247, "symmetry": "B3g", "allowed_in": "Raman", "gruneisen_parameter": 0.68, "slope_cm-1_per_GPa": 1.9, "kinetic_energy_and_motion": "O 94%; turns B₂O₅ groups"}, {"frequency_cm-1": 272, "symmetry": "B1u", "allowed_in": "infrared", "gruneisen_parameter": 1.24, "slope_cm-1_per_GPa": 3.9, "kinetic_energy_and_motion": "O 96%"}, {"frequency_cm-1": 276, "symmetry": "B1g", "allowed_in": "Raman", "gruneisen_parameter": 0.39, "slope_cm-1_per_GPa": 1.2, "kinetic_energy_and_motion": "O 51%, Ga 39%"}, {"frequency_cm-1": 293, "symmetry": "Au", "allowed_in": "neither Raman nor infrared", "gruneisen_parameter": 0.05, "slope_cm-1_per_GPa": 0.2, "kinetic_energy_and_motion": "O 56%, Ga 37%"}, {"frequency_cm-1": 301, "symmetry": "B3u", "allowed_in": "infrared", "gruneisen_parameter": 0.68, "slope_cm-1_per_GPa": 2.4, "kinetic_energy_and_motion": "O 58%, Ga 28%"}, {"frequency_cm-1": 307, "symmetry": "B2g", "allowed_in": "Raman", "gruneisen_parameter": 0.84, "slope_cm-1_per_GPa": 3.0, "kinetic_energy_and_motion": "O 93%"}, {"frequency_cm-1": 313, "symmetry": "B2u", "allowed_in": "infrared", "gruneisen_parameter": 0.83, "slope_cm-1_per_GPa": 3.0, "kinetic_energy_and_motion": "O 64%, Ga 28%"}, {"frequency_cm-1": 314, "symmetry": "B3g", "allowed_in": "Raman", "gruneisen_parameter": 0.18, "slope_cm-1_per_GPa": 0.7, "kinetic_energy_and_motion": "O 53%, Ga 40%"}, {"frequency_cm-1": 327, "symmetry": "Ag", "allowed_in": "Raman", "gruneisen_parameter": 0.78, "slope_cm-1_per_GPa": 3.0, "kinetic_energy_and_motion": "O 56%, Ga 36%"}, {"frequency_cm-1": 331, "symmetry": "B1g", "allowed_in": "Raman", "gruneisen_parameter": 1.01, "slope_cm-1_per_GPa": 3.9, "kinetic_energy_and_motion": "O 90%"}, {"frequency_cm-1": 339, "symmetry": "B2u", "allowed_in": "infrared", "gruneisen_parameter": 0.88, "slope_cm-1_per_GPa": 3.5, "kinetic_energy_and_motion": "O 73%, Ga 25%"}, {"frequency_cm-1": 433, "symmetry": "B1g", "allowed_in": "Raman", "gruneisen_parameter": 0.71, "slope_cm-1_per_GPa": 3.6, "kinetic_energy_and_motion": "O 64%, Ga 18%, B 17%; turns B₂O₅ groups"}, {"frequency_cm-1": 441, "symmetry": "B3u", "allowed_in": "infrared", "gruneisen_parameter": 0.7, "slope_cm-1_per_GPa": 3.6, "kinetic_energy_and_motion": "O 66%, B 18%, Ga 17%; turns B₂O₅ groups"}, {"frequency_cm-1": 455, "symmetry": "Ag", "allowed_in": "Raman", "gruneisen_parameter": 1.05, "slope_cm-1_per_GPa": 5.6, "kinetic_energy_and_motion": "O 92%"}, {"frequency_cm-1": 460, "symmetry": "Au", "allowed_in": "neither Raman nor infrared", "gruneisen_parameter": 1.12, "slope_cm-1_per_GPa": 6.0, "kinetic_energy_and_motion": "O 74%, Ga 26%; stretches Ga–O"}, {"frequency_cm-1": 470, "symmetry": "B2u", "allowed_in": "infrared", "gruneisen_parameter": 1.27, "slope_cm-1_per_GPa": 6.9, "kinetic_energy_and_motion": "O 89%"}, {"frequency_cm-1": 477, "symmetry": "B3u", "allowed_in": "infrared", "gruneisen_parameter": 1.06, "slope_cm-1_per_GPa": 5.9, "kinetic_energy_and_motion": "O 77%, Ga 23%; stretches Ga–O"}, {"frequency_cm-1": 485, "symmetry": "B3g", "allowed_in": "Raman", "gruneisen_parameter": 1.12, "slope_cm-1_per_GPa": 6.4, "kinetic_energy_and_motion": "O 77%, Ga 23%; stretches Ga–O"}, {"frequency_cm-1": 486, "symmetry": "B2u", "allowed_in": "infrared", "gruneisen_parameter": 0.58, "slope_cm-1_per_GPa": 3.3, "kinetic_energy_and_motion": "O 86%; bends B₂O₅ groups"}, {"frequency_cm-1": 491, "symmetry": "Ag", "allowed_in": "Raman", "gruneisen_parameter": 0.67, "slope_cm-1_per_GPa": 3.8, "kinetic_energy_and_motion": "O 76%; bends B₂O₅ groups"}, {"frequency_cm-1": 526, "symmetry": "Ag", "allowed_in": "Raman", "gruneisen_parameter": 0.97, "slope_cm-1_per_GPa": 6.0, "kinetic_energy_and_motion": "O 81%, Ga 16%"}, {"frequency_cm-1": 585, "symmetry": "B1g", "allowed_in": "Raman", "gruneisen_parameter": 0.39, "slope_cm-1_per_GPa": 2.6, "kinetic_energy_and_motion": "O 82%; bends B₂O₅ groups"}, {"frequency_cm-1": 595, "symmetry": "B3u", "allowed_in": "infrared", "gruneisen_parameter": 0.42, "slope_cm-1_per_GPa": 2.9, "kinetic_energy_and_motion": "O 81%; bends B₂O₅ groups"}, {"frequency_cm-1": 653, "symmetry": "B2g", "allowed_in": "Raman", "gruneisen_parameter": 0.68, "slope_cm-1_per_GPa": 5.2, "kinetic_energy_and_motion": "O 77%; stretches Ga–O"}, {"frequency_cm-1": 654, "symmetry": "B1u", "allowed_in": "infrared", "gruneisen_parameter": 0.65, "slope_cm-1_per_GPa": 5.0, "kinetic_energy_and_motion": "O 75%, B 16%; stretches Ga–O"}, {"frequency_cm-1": 657, "symmetry": "B2g", "allowed_in": "Raman", "gruneisen_parameter": -0.12, "slope_cm-1_per_GPa": -0.9, "kinetic_energy_and_motion": "B 75%, O 23%; bends B₂O₅ groups"}, {"frequency_cm-1": 668, "symmetry": "B1u", "allowed_in": "infrared", "gruneisen_parameter": 0.06, "slope_cm-1_per_GPa": 0.5, "kinetic_energy_and_motion": "B 62%, O 35%; bends B₂O₅ groups"}, {"frequency_cm-1": 683, "symmetry": "Au", "allowed_in": "neither Raman nor infrared", "gruneisen_parameter": -0.17, "slope_cm-1_per_GPa": -1.4, "kinetic_energy_and_motion": "B 82%, O 18%; bends B₂O₅ groups"}, {"frequency_cm-1": 698, "symmetry": "B3g", "allowed_in": "Raman", "gruneisen_parameter": -0.03, "slope_cm-1_per_GPa": -0.3, "kinetic_energy_and_motion": "B 73%, O 27%; bends B₂O₅ groups"}, {"frequency_cm-1": 702, "symmetry": "B1g", "allowed_in": "Raman", "gruneisen_parameter": 0.47, "slope_cm-1_per_GPa": 3.8, "kinetic_energy_and_motion": "O 82%; bends B₂O₅ groups"}, {"frequency_cm-1": 708, "symmetry": "B2u", "allowed_in": "infrared", "gruneisen_parameter": 0.43, "slope_cm-1_per_GPa": 3.5, "kinetic_energy_and_motion": "O 93%; bends B₂O₅ groups"}, {"frequency_cm-1": 722, "symmetry": "Ag", "allowed_in": "Raman", "gruneisen_parameter": 0.47, "slope_cm-1_per_GPa": 3.9, "kinetic_energy_and_motion": "O 93%; bends B₂O₅ groups"}, {"frequency_cm-1": 725, "symmetry": "B3u", "allowed_in": "infrared", "gruneisen_parameter": 0.44, "slope_cm-1_per_GPa": 3.7, "kinetic_energy_and_motion": "O 84%; bends B₂O₅ groups"}, {"frequency_cm-1": 752, "symmetry": "B1g", "allowed_in": "Raman", "gruneisen_parameter": 0.87, "slope_cm-1_per_GPa": 7.7, "kinetic_energy_and_motion": "O 95%; stretches Ga–O"}, {"frequency_cm-1": 764, "symmetry": "B2u", "allowed_in": "infrared", "gruneisen_parameter": 0.88, "slope_cm-1_per_GPa": 7.8, "kinetic_energy_and_motion": "O 95%; stretches Ga–O"}, {"frequency_cm-1": 860, "symmetry": "B2u", "allowed_in": "infrared", "gruneisen_parameter": 0.39, "slope_cm-1_per_GPa": 3.9, "kinetic_energy_and_motion": "O 81%, B 18%; stretches B–O symmetrically"}, {"frequency_cm-1": 862, "symmetry": "Ag", "allowed_in": "Raman", "gruneisen_parameter": 0.4, "slope_cm-1_per_GPa": 4.1, "kinetic_energy_and_motion": "O 82%, B 17%; stretches B–O symmetrically"}, {"frequency_cm-1": 1023, "symmetry": "B3u", "allowed_in": "infrared", "gruneisen_parameter": 0.18, "slope_cm-1_per_GPa": 2.2, "kinetic_energy_and_motion": "O 93%; stretches B–O symmetrically"}, {"frequency_cm-1": 1028, "symmetry": "B1g", "allowed_in": "Raman", "gruneisen_parameter": 0.18, "slope_cm-1_per_GPa": 2.2, "kinetic_energy_and_motion": "O 94%; stretches B–O symmetrically"}, {"frequency_cm-1": 1229, "symmetry": "B1g", "allowed_in": "Raman", "gruneisen_parameter": 0.39, "slope_cm-1_per_GPa": 5.6, "kinetic_energy_and_motion": "B 58%, O 42%; stretches B–O antisymmetrically"}, {"frequency_cm-1": 1244, "symmetry": "B3u", "allowed_in": "infrared", "gruneisen_parameter": 0.36, "slope_cm-1_per_GPa": 5.3, "kinetic_energy_and_motion": "B 59%, O 41%; stretches B–O antisymmetrically"}, {"frequency_cm-1": 1302, "symmetry": "Ag", "allowed_in": "Raman", "gruneisen_parameter": 0.41, "slope_cm-1_per_GPa": 6.2, "kinetic_energy_and_motion": "B 76%, O 24%; stretches B–O"}, {"frequency_cm-1": 1318, "symmetry": "B2u", "allowed_in": "infrared", "gruneisen_parameter": 0.34, "slope_cm-1_per_GPa": 5.2, "kinetic_energy_and_motion": "B 71%, O 29%; stretches B–O symmetrically"}, {"frequency_cm-1": 1332, "symmetry": "B2u", "allowed_in": "infrared", "gruneisen_parameter": 0.39, "slope_cm-1_per_GPa": 6.0, "kinetic_energy_and_motion": "B 75%, O 25%; stretches B–O antisymmetrically"}, {"frequency_cm-1": 1360, "symmetry": "Ag", "allowed_in": "Raman", "gruneisen_parameter": 0.3, "slope_cm-1_per_GPa": 4.8, "kinetic_energy_and_motion": "B 72%, O 28%; stretches B–O antisymmetrically"}, {"frequency_cm-1": 1364, "symmetry": "B3u", "allowed_in": "infrared", "gruneisen_parameter": 0.24, "slope_cm-1_per_GPa": 3.9, "kinetic_energy_and_motion": "B 69%, O 31%; stretches B–O antisymmetrically"}, {"frequency_cm-1": 1386, "symmetry": "B1g", "allowed_in": "Raman", "gruneisen_parameter": 0.29, "slope_cm-1_per_GPa": 4.7, "kinetic_energy_and_motion": "B 69%, O 31%; stretches B–O antisymmetrically"}], "bulk_modulus_GPa": 86, "percent_change_of_axes_for_1_percent_of_volume": {"a": 0.35, "b": 0.15, "c": 0.5}}, "ground_state": {"method": "r²SCAN", "program": "dft", "energy_above_hull_meV_per_atom": 0, "magnetic_order": "none"}, "notes_on_the_results": {"notes": ["A separate calculation of its harmonic spectrum, by frozen waves, found no imaginary mode at its own wavevectors."]}, "run_times": {"this_property": ["r²SCAN relaxation in a fixed cell, 6 runs (24 atoms, 175 k-points): from 12 s (2 steps) to 24 s (5 steps) on 16 vCPUs (AMD EPYC), summing to 1.9 min.", "r²SCAN DFPT Γ-point phonons with their ground state, 3 runs (24 atoms, 36 k-points): 28 to 42 s each on 16 vCPUs (AMD EPYC), summing to 1.7 min.", "Together these used 57 vCPU-minutes."]}}